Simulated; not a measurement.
{"formula": "RbBrF6", "space_group": "R-3m", "property": "orbital make-up of the electronic states", "method": {"name": "r²SCAN, with Löwdin's projections of the states", "program": "our DFT code", "known_error": "In our tests on 61 crystals, our DFT code and VASP agreed within 0.05 eV on a centre and 1 point on a share nine times in ten, but another choice of orbitals often changes a share by 10 to 60% of itself, and typically moves a centre by 0.1 eV, or by 0.3 for an early metal's d and 0.7 for a metal's p."}, "notes": ["Our DFT code projects the states on free atoms' orbitals, made orthogonal by Löwdin's method, and our own script averages over energy, so counts and shares are approximate.", "A shell's centre is the mean energy of the middle 80% of its filled states, over all its element's atoms, and its marks are the means around their 10% and 90% points. Its count includes its share of the bonds, so a formally empty shell has one too.", "What a shell has below the lowest energy that is counted, as in the 2s bands of N, O and F, is left out, so its count can be short.", "Energies are from the valence-band top, and states are counted down to −12 eV, or −17 for Rb 4p. A shell may have gaps between its marks, so its centre is a mean and needn't be a level. Weight in a distant band can pull a mark far out, and the centre too.", "The shares of the highest filled and the lowest empty state are means over any states that are degenerate with them. Those within 0.3 eV can differ, since a flatter band nearby can outweigh that state.", "The rest of the states lies in shells that aren't named, such as most elements' outer s, or in no orbital, as between the atoms. Most metals' empty p shells aren't projected on, so their neighbours' counts and shares take in part of that weight.", "These states are calculated without spin–orbit coupling, which would split Br 4p and Rb 4p.", "The remaining notes are on the crystal's structure and ground state.", "The gap of a halide in r²SCAN is typically 25 to 35% too narrow, by our tests."], "structure": {"cell": {"a": 7.761, "c": 7.575}, "sites": [["Rb", "3a", 0, 0, 0], ["Br", "3b", 0, 0, 0.5], ["F", "18h", 0.1127, 0.8873, 0.6469]], "relaxed_in": "r²SCAN", "starting_structure": "a calculated one from the Materials Cloud three-dimensional crystals database, as copied in the data set Massive Atomic Diversity"}, "values": {"filled_shells": {"Rb 4p": {"electrons_per_atom": 6.0, "centre_eV": -7.29, "lower_mark_eV": -7.6, "upper_mark_eV": -6.8}, "Br 4p": {"electrons_per_atom": 2.2, "centre_eV": -7.07, "lower_mark_eV": -7.6, "upper_mark_eV": -6.8}, "F 2p": {"electrons_per_atom": 5.4, "centre_eV": -2.67, "lower_mark_eV": -5.5, "upper_mark_eV": -1.5}}, "shares_within_0.3_eV_of_the_valence_band_top_percent": {"F 2p": 81, "the rest": 19}, "shares_within_0.3_eV_of_the_conduction_band_bottom_percent": {"Br 4p": 52, "F 2p": 42, "the rest": 6}, "shares_of_the_highest_filled_state_percent": {"F 2p": 82, "the rest": 18}, "shares_of_the_lowest_empty_state_percent": {"Br 4p": 52, "F 2p": 42, "the rest": 6}}, "ground_state": {"method": "r²SCAN", "program": "our DFT code", "energy_above_hull_meV_per_atom": 0, "magnetic_order": "none"}, "notes_on_the_results": {"notes": ["The highest energy at which Rb 4p holds most of the states is −7.26 eV, and the next band begins 0.05 eV above that."]}, "run_times": {"this_property": ["Our DFT code, r²SCAN single point with density of states (8 atoms, 5×5×5 k-mesh, 11×11×11 k-mesh for the density of states): 4 s on 16 vCPUs (AMD EPYC)."]}}